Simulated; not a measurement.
{"formula": "CaBePH", "space_group": "P3m1", "property": "effective masses", "method": {"name": "r²SCAN without spin–orbit coupling or phonons, as the bare bands' conductivity masses, averaged over each edge's carriers at 300 K", "program": "The DFT code and BoltzTraP2 26.3.1", "known_error": "In our tests against HSE06 with spin–orbit coupling, r²SCAN's mean masses were 8% off for the electrons of 12 semiconductors and 13% off for the holes of nine, which were mostly too light."}, "notes": ["A carrier's mass is the harmonic mean over directions.", "The distance to the next band is the least at one k-point, among the states within 0.1 eV of the edge.", "The remaining notes are on the crystal's structure and ground state.", "The gap in r²SCAN is typically 20 to 30% too narrow, by our tests."], "structure": {"cell": {"a": 3.767, "c": 4.408}, "sites": [["Ca", "1a", 0, 0, 0], ["Be", "1b", "1/3", "2/3", 0.44], ["P", "1c", "2/3", "1/3", 0.5408], ["H", "1b", "1/3", "2/3", 0.1067]], "relaxed_in": "r²SCAN", "starting_structure": "a calculated one from the Alexandria database"}, "values": {"electron_mass_mₑ": 0.55, "electron_masses_by_direction_mₑ": {"in the ab plane": 0.49, "along c": 0.7}, "electron_density_of_states_mass_mₑ": 1.5, "effective_density_of_conduction_states_at_300_K_per_cm3": 4.6e+19, "conduction_bottom_at": "M", "distance_to_the_next_conduction_band_eV": 1.78, "hole_mass_mₑ": 0.47, "hole_masses_by_direction_mₑ": {"in the ab plane": 0.44, "along c": 0.55}, "hole_density_of_states_mass_mₑ": 0.46, "effective_density_of_valence_states_at_300_K_per_cm3": 7.9e+18, "valence_top_at": "A", "distance_to_the_next_valence_band_eV": 0.66}, "ground_state": {"method": "r²SCAN", "program": "dft", "energy_above_hull_meV_per_atom": 0, "magnetic_order": "none"}, "run_times": {"this_property": ["r²SCAN single point with band energies, 5 runs (4 atoms, 180 k-points): from 4 s (bands at 131 k-points) to 5 s (bands at 320 k-points) on 4 vCPUs (AMD EPYC), summing to 21 s.", "BoltzTraP2, band interpolation and Boltzmann transport (4 atoms, 2 bands, 599 irreducible k-points): 9 s on 4 vCPUs (Intel Xeon).", "Together these used 2.0 vCPU-minutes."]}}